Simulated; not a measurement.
{"formula": "TaRu7", "space_group": "P-6m2", "property": "electron–phonon coupling and superconductivity", "method": {"name": "Harmonic phonons and their coupling to the electrons by linear response in r²SCAN, without spin–orbit coupling, and then the isotropic Eliashberg equations, with an assumed μ* of 0.13, the conventional value (arXiv:cond-mat/9604124), which we take at the phonons' root mean square energy", "program": "dft", "known_error": "In our tests on 39 superconductors it gave 0.3 to 5.5 times the measured transition temperature, and typically 1.3 times, on 20 its λ was typically 1.5 times the value inferred from experiment, and a few metals that hardly superconduct, or don't, got transitions of up to 12 K."}, "notes": ["The mesh of phonons stands for a supercell 13 Å wide. The electrons' smearing of 0.4 eV, with which the phonons were calculated, can hide a weak charge-density wave.", "Spin–orbit coupling is left out, which may matter with Ta.", "Our own script gets the gap at 0 K, which is Δ and not 2Δ, from the isotropic transition by Mitrović's fit, the coherence length from that gap, and the penetration depth from λ and the plasma energy, as means over directions for a crystal without defects."], "caution": "Some of these results are doubtful; see the notes after them.", "structure": {"cell": {"a": 5.467, "c": 4.331}, "sites": [["Ta", "1a", 0, 0, 0], ["Ru", "1d", "1/3", "2/3", 0.5], ["Ru", "3j", 0.4965, 0.5035, 0], ["Ru", "3k", 0.8284, 0.1716, 0.5]], "relaxed_in": "r²SCAN", "starting_structure": "an ordered model of a disordered alloy, made by putting other elements into a structure from the Materials Project or the Crystallography Open Database and relaxing it with the learned potential PET-OMat"}, "values": {"electron_phonon_coupling_lambda": 0.74, "lambda_by_the_element_that_moves": {"Ta": 0.1, "Ru": 0.64}, "three_lowest_branches_share_of_lambda_percent": 13, "most_strongly_coupled_share_of_the_zone_that_gives_half_of_lambda_percent": 42, "superconducting_temperature_K": 6.9, "superconducting_temperature_at_other_mu_star_K": {"0.10": 9.1, "0.16": 5.0}, "superconducting_temperature_anisotropic_K": 7.1, "superconducting_temperature_by_mcmillans_formula_K": 7.2, "superconducting_temperature_by_allen_and_dynes_formula_K": 7.4, "superconducting_gap_meV": 1.1, "gap_spread_percent": 34, "london_penetration_depth_nm": 44, "coherence_length_nm": 46, "sommerfeld_coefficient_with_phonon_enhancement_mJ_per_K2_per_mol_of_formula_units": 35, "states_of_both_spins_at_fermi_level_per_eV_per_atom": 1.06, "plasma_energy_eV": 5.9, "root_mean_square_fermi_speed_1e6_m_per_s": 0.42, "coupling_weighted_logarithmic_mean_phonon_energy_meV": 20, "coupling_weighted_root_mean_square_phonon_energy_meV": 21, "lambda_times_mean_square_phonon_energy_meV2": 330, "phonon_energy_below_which_half_of_lambda_lies_meV": 21, "highest_phonon_energy_meV": 31}, "ground_state": {"method": "r²SCAN", "program": "dft", "energy_above_hull_meV_per_atom": 39, "magnetic_order": "none"}, "notes_on_the_results": {"notes": ["The anisotropic transition temperature is from equations that let the gap vary over the Fermi surface, and follow the density of states away from the Fermi level. At a quarter of that temperature, the middle 90% of the states at the Fermi level have gaps of 0.92 to 1.29 meV, a spread of 34% of their mean.", "With an eighth of the points on the mesh for the Fermi surface, λ comes out 6% lower, and the transition 1.2 K lower. That is usually mostly the coarser mesh's own error, and no error bar. The full mesh's density of states is within 3% of the converged one. The phonons' own mesh wasn't refined. The phonons were calculated directly at none of the wavevectors that would double the primitive cell, so an instability there could be missed."]}, "run_times": {"this_property": ["r²SCAN single point, 2 runs (8 atoms): 7 s (150 k-points) and 17 s (972 k-points) on 4 vCPUs (AMD EPYC).", "r²SCAN relaxation (8 atoms, 441 k-points, 4 steps): 15 s on 4 vCPUs (AMD EPYC).", "r²SCAN DFPT electron–phonon coupling with its ground state, Boltzmann resistivity and Eliashberg equations (8 atoms, 9×9×9 k-mesh, 3×3×3 q-mesh, 20×20×20 fine k- and q-mesh): 98 min on 60 vCPUs (Intel Xeon).", "Together these used 98 vCPU-hours."]}}